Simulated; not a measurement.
{"material": "Hf0.5Zr0.5O2 with La on 6.25% of the cation sites and P on 6.25% of the cation sites, stress-free", "wanted": "its permittivity, stiffness and piezoelectric constants", "series": ["Hf0.5Zr0.5O2 with 2 La on cation sites and 2 X on cation sites, in a cell of 32 formula units, stress-free: the element X changes", "Hf0.5Zr0.5O2 with 2 X on cation sites and 2 P on cation sites, in a cell of 32 formula units, stress-free: the element X changes", "Hf0.5Zr0.5O2 with n La on cation sites and n P on cation sites, in a cell of 32 formula units, stress-free: the number n changes", "Fluorite oxides with 2 La on cation sites and 2 P on cation sites, in a cell of 32 formula units, stress-free: the host changes"], "method": "Plane-wave PAW DFT in our DFT code, at 0 K, in a neutral periodic cell of 32 formula units, Hf14Zr14La2P2O64, with a smooth cutoff centred at 570 eV (510 in HSE06). Structures were searched with the learned potential PET-MAD, and relaxed on the forces of r²SCAN+rVV10. The cations are in one fixed quasi-random arrangement. The search for the tetragonal phase leans against forms in which Hf and Zr lose their eighth bond, so such a form can lie lower. The cell's edges are relaxed and its angles held, but for the monoclinic one. Values in r²SCAN, PBEsol, LDA and HSE06 are each relaxed again in that functional, on its own lattice. Gaps are between the last filled and the first empty level on four k-points that include Γ, after a search for lower electronic states. Optical permittivities and Born charges are by perturbation theory, on k-points that our DFT code refines. The ions' harmonic response, the stiffness and the Berry phases are by finite differences on the k-point (¼, ¼, ¼), and in HSE06 on those four points.", "definitions": "Permittivities are relative and at fixed strain, stiffnesses are at fixed field, and piezoelectric constants are the proper ones. All are those of one domain, with no part from moving walls, hopping defects or a change of phase. Axes 1, 2 and 3 are x, y and z, which lie along or near each cell's a, b and c. In the polar phase a is the long axis, and c points along the polarisation as counted from the fluorite structure. The tetragonal phase has a cell like the fluorite's, and its fourfold axis is that of its largest shift, which is usually a. d33f is along c, with the plane across it clamped. A mean is a third of the trace. The effective polar frequency is that at which one vibration with all the Born charges' strength would give the ions' part of the permittivity. The shifts are means along axis 3, for a field or a strain along it, and linearity is tested only there. Coordinations are Hoppe's effective ones.", "known_errors": ["Mean errors of r²SCAN+rVV10 against measurements at room temperature, with marks that were set beforehand: monoclinic and polar fluorites' static permittivity, 17% on 4 values (mark 25%); bulk yttria-stabilised zirconia's static permittivity, 21% on 4 values (mark 20%) and 44% on 1 change with doping, which misses; doped tetragonal and cubic films' static permittivity, 41% on 6 values (mark 25%), which misses; yttria-stabilised zirconia's optical permittivity, 9% on 1 value (mark 10%).", "For HfO2 and its alloys alone, the sizes were off by these amounts: static permittivity −31 to +145% (8 values).", "For ZrO2 and its alloys alone, the sizes were off by these amounts: static permittivity −11 to +27% (6 values); optical permittivity +9% (1 value).", "Laboratories differ by up to about half on these permittivities. Stiffnesses, piezoelectric constants, strained films and uncompensated vacancies weren't checked against measurements.", "Against denser k-meshes, in one or two doped cells, the semilocal permittivities, stiffnesses and e33 moved by 0.2% at most, and the shears' e by under 2%, but the one k-point splits tetragonal HfO2's two equal principal values by up to 6%.", "In 16 polar cells VASP, along our DFT code's patterns of shifts, differed on average by 2.9% in the ions' part of ε33, 3.7% in e33 and 0.6% in C33.", "In 3 doped hafnias, the standard deviation between two or three quasi-random arrangements was 0 to 2% in the monoclinic phase's mean static permittivity, 1 to 5% in the polar one's, 18 to 39% in the tetragonal one's and 7 to 43% in e33.", "In 5 doped zirconias, the standard deviation between two or three quasi-random arrangements was 0 to 1% in the monoclinic phase's mean static permittivity, 1 to 10% in the polar one's, 2 to 7% in the tetragonal one's and 3 to 32% in e33."], "doubts": ["Some of these results are doubtful; see the notes after them."], "phases": {"polar orthorhombic (Pca2₁)": {"mean_static_permittivity": {"r²SCAN+rVV10": 38.5, "r²SCAN": 35.7, "PBEsol": 36.5, "LDA": 36.5, "HSE06": 36.4}, "static_permittivity_11_22_33": {"r²SCAN+rVV10": [22.2, 33.2, 60.2], "r²SCAN": [21.6, 32.6, 52.9], "PBEsol": [23.1, 34.2, 52.1], "LDA": [22.6, 30.9, 56.0], "HSE06": [21.1, 32.8, 55.3]}, "mean_optical_permittivity": {"r²SCAN+rVV10": 4.72, "r²SCAN": 4.68, "PBEsol": 5.13, "LDA": 5.15, "HSE06": 4.38}, "e33_C_per_m2": {"r²SCAN+rVV10": -1.79, "r²SCAN": -0.34, "PBEsol": -1.51, "LDA": -2.12, "HSE06": 0.58}, "e31_C_per_m2": {"r²SCAN+rVV10": -0.03, "r²SCAN": 1.01, "PBEsol": 0.04, "LDA": 0.5, "HSE06": 2.02}, "e32_C_per_m2": {"r²SCAN+rVV10": -5.06, "r²SCAN": -3.33, "PBEsol": -3.76, "LDA": -4.21, "HSE06": -3.28}, "e15_C_per_m2": {"r²SCAN+rVV10": 0.33, "r²SCAN": 0.2, "PBEsol": 0.36, "LDA": 0.32, "HSE06": 0.12}, "e24_C_per_m2": {"r²SCAN+rVV10": 0.28, "r²SCAN": 0.27, "PBEsol": 0.24, "LDA": 0.53, "HSE06": 0.26}, "d33_pm_per_V": {"r²SCAN+rVV10": -0.4, "r²SCAN": 3.8, "PBEsol": -2.2, "LDA": -4.0, "HSE06": 38.3}, "d31_pm_per_V": {"r²SCAN+rVV10": 12.8, "r²SCAN": 19.2, "PBEsol": 7.3, "LDA": 11.3, "HSE06": 120.3}, "d32_pm_per_V": {"r²SCAN+rVV10": -27.1, "r²SCAN": -26.7, "PBEsol": -18.2, "LDA": -17.1, "HSE06": -128.7}, "d15_pm_per_V": {"r²SCAN+rVV10": 20.2, "r²SCAN": 9.2, "PBEsol": 34.9, "LDA": 11.2, "HSE06": -9.4}, "d24_pm_per_V": {"r²SCAN+rVV10": 4.5, "r²SCAN": 3.7, "PBEsol": 2.8, "LDA": 8.8, "HSE06": 10.7}, "d33f_pm_per_V": {"r²SCAN+rVV10": -5.73, "r²SCAN": -1.44, "PBEsol": -6.38, "LDA": -5.91, "HSE06": 1.28}, "C11_C22_C33_GPa": {"r²SCAN+rVV10": [239, 274, 347], "r²SCAN": [225, 295, 339], "PBEsol": [224, 277, 332], "LDA": [270, 304, 374], "HSE06": [207, 304, 339]}, "C23_C13_C12_GPa": {"r²SCAN+rVV10": [105, 83, 107], "r²SCAN": [118, 76, 116], "PBEsol": [103, 78, 101], "LDA": [118, 117, 124], "HSE06": [125, 63, 123]}, "C44_C55_C66_GPa": {"r²SCAN+rVV10": [67, 23, 60], "r²SCAN": [66, 25, 48], "PBEsol": [62, 17, 57], "LDA": [67, 32, 69], "HSE06": [68, 26, 30]}, "Hill_bulk_and_shear_moduli_GPa": {"r²SCAN+rVV10": [151, 57], "r²SCAN": [158, 56], "PBEsol": [136, 49], "LDA": [182, 66], "HSE06": [153, 43]}, "gap_eV": {"r²SCAN+rVV10": 4.17, "r²SCAN": 4.18, "PBEsol": 3.65, "LDA": 3.64, "HSE06": 5.36}, "lattice_constants_A": {"r²SCAN+rVV10": [5.31, 5.075, 5.114], "r²SCAN": [5.338, 5.091, 5.128], "PBEsol": [5.302, 5.071, 5.108], "LDA": [5.235, 5.031, 5.067], "HSE06": [5.333, 5.085, 5.123]}, "what_explains_them_in_r²SCAN+rVV10": {"volume_per_cation_site_A3": 34.46, "density_g_per_cm3": 7.74, "by_element": {"La": {"coordination": 6.7, "bond_A": 2.38, "bader_charge_e": 2.16, "mean_born_charge_e": 4.3, "shift_against_O_pm_per_MV_per_cm": 2.68, "shift_against_O_pm_per_percent_of_strain": -1.37}, "Hf": {"coordination": 6.2, "bond_A": 2.114, "bader_charge_e": 2.72, "mean_born_charge_e": 5.2, "shift_against_O_pm_per_MV_per_cm": 3.18, "shift_against_O_pm_per_percent_of_strain": -1.5}, "Zr": {"coordination": 6.4, "bond_A": 2.141, "bader_charge_e": 2.69, "mean_born_charge_e": 5.31, "shift_against_O_pm_per_MV_per_cm": 3.72, "shift_against_O_pm_per_percent_of_strain": -1.11}, "P": {"coordination": 4.3, "bond_A": 1.605, "bader_charge_e": 3.81, "mean_born_charge_e": 4.25, "shift_against_O_pm_per_MV_per_cm": -1.11, "shift_against_O_pm_per_percent_of_strain": 1.04}, "O": {"coordination": 2.9, "bond_A": 2.058, "bader_charge_e": -1.37, "mean_born_charge_e": -2.57}}, "largest_shear_stress_that_the_held_shape_leaves_GPa": 2.1, "anions'_mean_polar_shift_A": 0.182, "effective_polar_frequency_per_cm": 221, "ions'_part_of_the_permittivity_33": {"linear": 55.4, "between fields of ±1 MV/cm": 67.9}, "with_the_ions_clamped": {"e33_C_per_m2": 0.44, "C33_GPa": 445}, "ions'_part_of_e33_C_per_m2": {"linear": -2.23, "between strains of ±0.5%": -2.22}}}, "tetragonal (P4₂/nmc)": {"mean_static_permittivity": {"r²SCAN+rVV10": 45.1, "r²SCAN": 43.5, "PBEsol": 47.9, "LDA": 41.1, "HSE06": 49.8}, "static_permittivity's_principal_values": {"r²SCAN+rVV10": [24.4, 47.6, 63.2], "r²SCAN": [25.1, 46.5, 58.9], "PBEsol": [27.0, 49.8, 67.0], "LDA": [27.2, 42.1, 53.9], "HSE06": [25.6, 43.7, 80.0]}, "mean_optical_permittivity": {"r²SCAN+rVV10": 4.74, "r²SCAN": 4.72, "PBEsol": 5.16, "LDA": 5.17, "HSE06": 4.42}, "gap_eV": {"r²SCAN+rVV10": 4.5, "r²SCAN": 4.51, "PBEsol": 4.03, "LDA": 4.05, "HSE06": 5.73}, "lattice_constants_A": {"r²SCAN+rVV10": [5.212, 5.126, 5.102], "r²SCAN": [5.231, 5.139, 5.114], "PBEsol": [5.199, 5.121, 5.095], "LDA": [5.144, 5.08, 5.054], "HSE06": [5.218, 5.133, 5.108]}, "share_of_Hf_and_Zr_with_eight_bonds_of_those_that_vacancies_allow": {"r²SCAN+rVV10": 0.61, "r²SCAN": 0.57, "PBEsol": 0.61, "LDA": 0.61, "HSE06": 0.5}, "no_value": {"r²SCAN+rVV10": "It's unstable against some strain, so nothing that rests on its stiffness is given."}, "what_explains_them_in_r²SCAN+rVV10": {"volume_per_cation_site_A3": 34.07, "density_g_per_cm3": 7.827, "by_element": {"La": {"coordination": 7.7, "bond_A": 2.424, "bader_charge_e": 2.17, "mean_born_charge_e": 4.27, "shift_against_O_pm_per_MV_per_cm": 1.59}, "Hf": {"coordination": 6.2, "bond_A": 2.118, "bader_charge_e": 2.73, "mean_born_charge_e": 5.27, "shift_against_O_pm_per_MV_per_cm": 1.76}, "Zr": {"coordination": 6.4, "bond_A": 2.14, "bader_charge_e": 2.69, "mean_born_charge_e": 5.34, "shift_against_O_pm_per_MV_per_cm": 2.09}, "P": {"coordination": 4.0, "bond_A": 1.56, "bader_charge_e": 3.87, "mean_born_charge_e": 4.07, "shift_against_O_pm_per_MV_per_cm": -0.38}, "O": {"coordination": 2.9, "bond_A": 2.063, "bader_charge_e": -1.38, "mean_born_charge_e": -2.58}}, "largest_shear_stress_that_the_held_shape_leaves_GPa": 0.8, "anions'_mean_tetragonal_shift_along_a_b_c_A": [0.29, 0.15, 0.04], "effective_polar_frequency_per_cm": 203, "ions'_part_of_the_permittivity_33": {"linear": 43.0, "between fields of ±1 MV/cm": 42.4}}}, "monoclinic (P2₁/c)": {"mean_static_permittivity": {"r²SCAN+rVV10": 19.5, "r²SCAN": 22.1, "PBEsol": 20.6, "LDA": 18.8, "HSE06": 18.7}, "static_permittivity's_principal_values": {"r²SCAN+rVV10": [16.4, 18.6, 23.7], "r²SCAN": [17.0, 19.1, 30.3], "PBEsol": [17.2, 19.3, 25.3], "LDA": [16.2, 18.2, 22.0], "HSE06": [16.3, 18.6, 21.2]}, "mean_optical_permittivity": {"r²SCAN+rVV10": 4.56, "r²SCAN": 4.52, "PBEsol": 4.94, "LDA": 4.96, "HSE06": 4.21}, "Hill_bulk_and_shear_moduli_GPa": {"r²SCAN+rVV10": [171, 76]}, "gap_eV": {"r²SCAN+rVV10": 4.12, "r²SCAN": 4.19, "PBEsol": 3.61, "LDA": 3.56, "HSE06": 5.4}, "lattice_constants_A": {"r²SCAN+rVV10": [5.377, 5.187, 5.184], "r²SCAN": [5.397, 5.214, 5.192], "PBEsol": [5.37, 5.185, 5.182], "LDA": [5.318, 5.132, 5.146], "HSE06": [5.39, 5.231, 5.184]}, "what_explains_them_in_r²SCAN+rVV10": {"angles_deg": [90.0, 90.0, 99.2], "volume_per_cation_site_A3": 35.67, "density_g_per_cm3": 7.476, "by_element": {"La": {"coordination": 6.2, "bond_A": 2.366, "bader_charge_e": 2.15, "mean_born_charge_e": 4.31, "shift_against_O_pm_per_MV_per_cm": 0.63}, "Hf": {"coordination": 6.3, "bond_A": 2.113, "bader_charge_e": 2.72, "mean_born_charge_e": 5.15, "shift_against_O_pm_per_MV_per_cm": 0.63}, "Zr": {"coordination": 6.5, "bond_A": 2.137, "bader_charge_e": 2.68, "mean_born_charge_e": 5.24, "shift_against_O_pm_per_MV_per_cm": 0.62}, "P": {"coordination": 4.0, "bond_A": 1.552, "bader_charge_e": 3.87, "mean_born_charge_e": 4.08, "shift_against_O_pm_per_MV_per_cm": -0.04}, "O": {"coordination": 2.9, "bond_A": 2.056, "bader_charge_e": -1.37, "mean_born_charge_e": -2.53}}, "largest_shear_stress_that_the_held_shape_leaves_GPa": 3.2, "effective_polar_frequency_per_cm": 326, "ions'_part_of_the_permittivity_33": {"linear": 14.8, "between fields of ±1 MV/cm": 14.8}}}}, "changes": {"from": "Hf0.5Zr0.5O2, stress-free", "the polar phase's mean static permittivity": {"r²SCAN+rVV10": 15.6, "r²SCAN": 12.1, "PBEsol": 12.3, "LDA": 13.8, "HSE06": 13.7, "methods_agree_on_the_sign": "yes"}, "the polar phase's e33, in C/m²": {"r²SCAN+rVV10": -0.27, "r²SCAN": 1.03, "PBEsol": -0.07, "LDA": -0.51, "HSE06": 1.93, "methods_agree_on_the_sign": "no"}, "the polar phase's d33 with its plane clamped, in pm/V": {"r²SCAN+rVV10": -1.85, "r²SCAN": 2.04, "PBEsol": -2.56, "LDA": -1.75, "HSE06": 4.6, "methods_agree_on_the_sign": "no"}, "the tetragonal phase's mean static permittivity": {"r²SCAN+rVV10": -15.1, "r²SCAN": -33.8, "PBEsol": -15.5, "LDA": -5.1, "HSE06": -13.1, "methods_agree_on_the_sign": "yes"}, "the monoclinic phase's mean static permittivity": {"r²SCAN+rVV10": 1.0, "r²SCAN": 3.3, "PBEsol": 1.2, "LDA": 0.3, "HSE06": 0.6, "methods_agree_on_the_sign": "yes"}}, "r²SCAN+rVV10_structure_of_the_polar_phase": {"cell_A": [[10.62, 0.0, 0.0], [0.0, 10.15, 0.0], [0.0, 0.0, 10.229]], "fractional_positions": {"La": "0.9941 0.9992 0.9880; 0.4928 0.5048 0.4998", "Hf": "0.9864 0.9942 0.4991; 0.0063 0.7547 0.2495; 0.9851 0.4874 0.4988; 0.0192 0.2547 0.7490; 0.7235 0.7776 0.4958; 0.7485 0.2633 0.5225; 0.4924 0.7537 0.7516; 0.5131 0.7554 0.2436; 0.4673 0.4821 0.0121; 0.5082 0.2549 0.7708; 0.2500 0.0001 0.2355; 0.2225 0.7450 0.9925; 0.2414 0.7613 0.4819; 0.2348 0.2611 0.0138", "Zr": "0.0171 0.7550 0.7331; 0.9796 0.4746 0.0013; 0.0134 0.2528 0.2596; 0.7634 0.9865 0.7460; 0.7620 0.9811 0.2377; 0.7370 0.7449 0.9952; 0.7612 0.4894 0.2553; 0.7379 0.2529 0.0015; 0.4870 0.9886 0.0059; 0.4874 0.0156 0.5045; 0.2626 0.9905 0.7496; 0.2623 0.4882 0.7548; 0.2505 0.4952 0.2515; 0.2415 0.2637 0.5038", "P": "0.7652 0.5443 0.7222; 0.5854 0.2256 0.2704", "O": "0.8573 0.8327 0.8588; 0.8808 0.8543 0.6132; 0.8567 0.8547 0.3667; 0.8723 0.8374 0.1214; 0.8948 0.5513 0.7963; 0.8065 0.6018 0.5852; 0.9159 0.5944 0.3295; 0.8078 0.5714 0.0669; 0.8855 0.3125 0.8938; 0.9033 0.3466 0.6168; 0.8563 0.3631 0.3825; 0.8839 0.3539 0.1373; 0.9261 0.0810 0.7850; 0.8200 0.0902 0.5626; 0.9356 0.0866 0.3253; 0.8185 0.0952 0.0860; 0.6060 0.8668 0.8695; 0.6357 0.9239 0.6090; 0.6057 0.8941 0.3646; 0.6373 0.8747 0.1137; 0.6793 0.6311 0.8089; 0.5745 0.6907 0.5883; 0.6619 0.6412 0.3446; 0.5721 0.6304 0.0943; 0.5938 0.3652 0.9146; 0.6861 0.4205 0.6793; 0.6160 0.3555 0.3821; 0.6295 0.3430 0.1640; 0.6705 0.1324 0.8525; 0.5818 0.1840 0.5977; 0.7018 0.1527 0.3378; 0.5822 0.1235 0.1391; 0.3560 0.8562 0.8812; 0.3923 0.8755 0.6285; 0.3507 0.9111 0.3829; 0.3912 0.8636 0.1323; 0.4219 0.5940 0.8456; 0.3152 0.6272 0.6114; 0.3922 0.6479 0.3456; 0.3150 0.6020 0.0847; 0.3567 0.3545 0.8832; 0.3871 0.3589 0.6445; 0.3352 0.3943 0.3902; 0.3673 0.3637 0.1314; 0.4271 0.0919 0.8359; 0.3322 0.1079 0.5885; 0.4676 0.1658 0.3408; 0.3315 0.0953 0.0770; 0.1215 0.8739 0.8547; 0.1376 0.8868 0.6148; 0.1039 0.8909 0.3677; 0.1427 0.8724 0.1252; 0.1503 0.6345 0.8365; 0.0648 0.6533 0.5697; 0.1588 0.6534 0.3315; 0.0547 0.6485 0.0747; 0.1161 0.3837 0.8789; 0.1382 0.3946 0.6267; 0.1007 0.3895 0.3782; 0.1237 0.3944 0.1272; 0.1700 0.1421 0.8464; 0.0796 0.1495 0.5789; 0.1926 0.1570 0.3398; 0.0992 0.1485 0.1131"}}, "notes_on_the_results": {"doubts": ["In every method the polar cell lies 29 to 32% of the way from the pure phase to the tetragonal phase, so its piezoelectric constants can be far from an undistorted one's.", "Of two searches for the stress-free polar phase, before any neutral vacancy was added, the less distorted cell was kept, which lay 28% of the way to another phase or variant. The other, at 31%, was 32 meV per formula unit lower in r²SCAN+rVV10.", "The polar phase's softest strain has a modulus of 19 GPa in r²SCAN+rVV10, 23 GPa in r²SCAN, 12 GPa in PBEsol, 30 GPa in LDA and 10 GPa in HSE06, so the constants d that involve it are uncertain.", "The polar phase's ions don't respond linearly to fields of ±1 MV/cm in r²SCAN+rVV10, so its linear values may hold only for much smaller ones.", "The methods disagree widely on the polar phase's e33, in C/m²: from -2.12 to 0.58.", "In every method the tetragonal cell has distorted with the cell's own period, and only 50 to 61% of the Hf and Zr that could have eight bonds keep them. That can halve its permittivity.", "In r²SCAN+rVV10 the tetragonal cell would deform if it were wholly free, so its permittivity is only that of a held cell. The other methods weren't tested for that."]}, "run_times": ["one phase's search with PET-MAD, and its r²SCAN+rVV10 relaxations in our DFT code, 6 runs (96 atoms): 323 to 955 s each on 8 vCPUs (AMD EPYC, Intel Xeon).", "r²SCAN+rVV10 relaxations and responses to fields and strains, for 3 phases, in our DFT code (96 atoms): 6,747 s on 16 vCPUs (Intel Xeon).", "the phases relaxed again in r²SCAN, in our DFT code, with steps from PET-MAD (96 atoms): 441 s on 8 vCPUs (Intel Xeon).", "r²SCAN relaxations and responses to fields and strains, for 3 phases, in our DFT code (96 atoms): 3,172 s on 16 vCPUs (Intel Xeon).", "the phases relaxed again in PBEsol, in our DFT code, with steps from PET-MAD (96 atoms): 362 s on 8 vCPUs (Intel Xeon).", "PBEsol relaxations and responses to fields and strains, for 3 phases, in our DFT code (96 atoms): 4,277 s on 16 vCPUs (Intel Xeon).", "the phases relaxed again in LDA, in our DFT code, with steps from PET-MAD (96 atoms): 221 s on 8 vCPUs (AMD EPYC).", "LDA relaxations and responses to fields and strains, for 3 phases, in our DFT code (96 atoms): 1,538 s on 16 vCPUs (AMD EPYC).", "HSE06 relaxations and responses to fields and strains, for 3 phases, in our DFT code (96 atoms): 18,819 s on 16 vCPUs (AMD EPYC)."]}